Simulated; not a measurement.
{"formula": "Nb2W", "space_group": "Fmmm", "property": "electric field gradients and quadrupole couplings", "method": {"name": "r²SCAN", "program": "dft", "known_error": "In our tests on 74 crystals, 83 quadrupole couplings of various elements lay typically 10% from the measured ones, and within 25% four times in five, though small ones can be far off."}, "notes": ["The gradients are for atoms at rest. Vzz is the tensor's principal value of largest size. A coupling is the size of eQVzz/h, for the isotope's tabulated quadrupole moment Q (Stone, IAEA, INDC(NDS)-0833, 2021).", "Spin–orbit coupling is left out, which can move the gradients at and beside W. In our tests it moved some heavy elements' by next to nothing, and Bi's in Bi₂Se₃ by over half.", "We haven't compared a gradient at W with measurement, so the known error doesn't cover it."], "caution": "Some of these results are doubtful; see the notes after them.", "values": {"sites": {"Nb": {"Vzz_1e21_V_per_m2": -2.38, "asymmetry": 0.88, "Vzz_axis": "along c", "isotope": "93Nb", "quadrupole_coupling_size_MHz": 18.4, "highest_NQR_line_MHz": 2.87}, "W": {"Vzz_1e21_V_per_m2": -8.82, "asymmetry": 0.86}}}, "structure": {"cell": {"a": 3.232, "b": 4.617, "c": 13.813}, "sites": [["Nb", "8i", 0, 0, 0.3372], ["W", "4a", 0, 0, 0]], "relaxed_in": "r²SCAN", "starting_structure": "a calculated one, made by putting other elements into a structure from the Materials Project or the Crystallography Open Database and relaxing it with the learned potential PET-OMat"}, "ground_state": {"method": "r²SCAN", "program": "dft", "energy_above_hull_meV_per_atom": 21, "magnetic_order": "none"}, "notes_on_the_results": {"notes": ["By Löwdin's projections, Nb's d orbitals hold 4.37 electrons, and dxy + dx²−y² − (dxz + dyz)/2 − dz² is +0.02, with z along the axis of Vzz. These counts move charge from anions to cations, so they compare only between sites with like neighbours, and to about 0.03 electron. A positive imbalance makes Vzz more positive, but uneven p orbitals, which aren't counted, often outweigh it.", "At W, a coarser mesh of k-points may change the gradient by up to a quarter, or by 0.04 × 10²¹ V/m² where it is small.", "Where the asymmetry is near 1, Vzz's sign and axis say little.", "The remaining notes are on the crystal's structure and ground state.", "Another structure of this formula, one from Alexandria in space group I4/mmm, lies 7 meV per atom below the crystal."]}, "run_times": {"this_property": ["r²SCAN single point with electric field gradients (3 atoms, 18,432 k-points): 24 s on 16 vCPUs (Intel Xeon).", "r²SCAN single point with electric field gradients (3 atoms, 7,776 k-points): 55 s on 4 vCPUs (Intel Xeon).", "r²SCAN single point (3 atoms, 4,608 k-points): 41 s on 4 vCPUs (Intel Xeon).", "Together these used 13 vCPU-minutes."]}}